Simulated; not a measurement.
{"formula": "SnAs4Te7", "space_group": "P-3m1", "property": "band gap", "method": {"name": "HSE06, without phonons or spin–orbit coupling, but for the values that name the coupling", "program": "dft"}, "notes": ["HSE06's band edges were sought on its k-mesh, at points where the ground state's bands lie at or near their edges, and where its own levels pointed to a narrower gap. So a place that symmetry doesn't fix is usually taken from those bands, and is only rough.", "The change that spin–orbit coupling makes to the gap is from HSE06 made self-consistent with it.", "The gap with the coupling is the one to compare with measurement.", "In our tests on 16 gaps under 4 eV, HSE06 with the coupling was 0.2 eV narrower than measured on average, and it can be 1 eV narrower in an ionic crystal.", "Coordinates of k are in the reciprocal axes of the conventional cell."], "caution": "Some of these results are doubtful; see the notes after them.", "structure": {"cell": {"a": 4.117, "c": 23.395}, "sites": [["Sn", "1a", 0, 0, 0], ["As", "2d", "1/3", "2/3", 0.1635], ["As", "2d", "1/3", "2/3", 0.4225], ["Te", "1b", 0, 0, 0.5], ["Te", "2c", 0, 0, 0.229], ["Te", "2d", "1/3", "2/3", 0.6445], ["Te", "2d", "1/3", "2/3", 0.9154]], "relaxed_in": "r²SCAN+rVV10", "starting_structure": "a calculated one from the Open Quantum Materials Database"}, "values": {"band_gap_eV": 0.42, "gap_type": "indirect", "valence_top_at": "near k = (0, 0.12, 0.37)", "conduction_bottom_at": "near k = (0.08, 0, 0.26)", "least_direct_gap_eV": 0.46, "least_direct_gap_at": "near k = (0, 0.12, 0.39)", "band_gap_with_spin_orbit_eV": 0.14, "least_direct_gap_with_spin_orbit_eV": 0.28}, "ground_state": {"method": "r²SCAN+rVV10", "program": "dft", "energy_above_hull_meV_per_atom": 27, "band_gap_eV": 0.26, "band_gap_with_spin_orbit_eV": 0.0, "magnetic_order": "none"}, "notes_on_the_results": {"notes": ["At their nearest, the two edges' k-points lie 0.12 Å⁻¹ apart.", "In so narrow a gap the coupling may have inverted the bands, which this calculation doesn't check."], "on_the_method": {"known_error": "In our tests on 27 semiconductors to which it gave under 1 eV, HSE06 missed the measured gap by 0.2 eV on average."}}, "run_times": {"this_property": ["HSE06 single point with band energies, 8 runs (12 atoms): from 42 s (27 k-points, bands at 8 k-points) to 1.8 min (98 k-points, bands at 20 k-points) on 16 vCPUs (AMD EPYC), summing to 9.7 min.", "HSE06+SOC single point with band energies, 3 runs (12 atoms, 27 k-points, bands at 3 k-points): 4.8 to 5.5 min each on 16 vCPUs (AMD EPYC), summing to 15 min.", "Together these used 6.6 vCPU-hours."]}}